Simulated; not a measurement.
{"formula": "LuNiSi3", "space_group": "Cmmm", "property": "the elastic constants, and the bulk, shear and Young's moduli, in a hybrid", "method": {"name": "small strains in a hybrid, starting from the crystal as relaxed in PBE0", "program": "dft", "run_in": "PBE0", "as_run": ["The DFT code strained the relaxed crystal in PBE0. Its stresses are corrected for a coarse k-mesh by runs of r²SCAN. r²SCAN has next to no gap there, so a second coarse mesh checks that correction. With unscreened exchange a metal's shear constants may be further off."], "in_general": "The crystal is strained slightly along each independent direction, in the hybrid that relaxed it and its own magnetic order. Each cell's atoms are relaxed on a coarse k-mesh, and r²SCAN's change of stress on a fine one corrects for that, except in a magnetic or correlated insulator, or where a strain nearly closes r²SCAN's gap. The moduli are Hill's means at 0 K. The DFT code relaxes the crystal and each strained cell's atoms, and gives the stresses. Our own scripts combine them and fit the constants.", "caveats": ["Those differ slightly, which adds to the error of any difference between the runs, and can by itself fail a check."]}, "caution": "Some of these results are doubtful; see the notes after them.", "structure": {"cell": {"a": 3.875, "b": 20.751, "c": 3.882}, "sites": [["Lu", "4i", 0, 0.1691, 0], ["Ni", "4j", 0, 0.3892, 0.5], ["Si", "4i", 0, 0.4436, 0], ["Si", "4j", 0, 0.0566, 0.5], ["Si", "4j", 0, 0.282, 0.5]], "relaxed_in": "PBE0", "starting_structure": "a calculated one, made by putting other elements into a structure from the Materials Project or the Crystallography Open Database and relaxing it with the learned potential PET-OMat"}, "values": {"bulk_modulus_in_GPa": 136, "shear_modulus_in_GPa": 96, "Young's_modulus_in_GPa": 234}, "notes_on_the_results": {"notes": ["The DFT code strained the relaxed crystal in PBE0. Its stresses are corrected for a coarse k-mesh by runs of r²SCAN. r²SCAN has next to no gap there, so a second coarse mesh checks that correction. With unscreened exchange a metal's shear constants may be further off.", "Elastic constants in GPa (atoms relaxed under strains of about 2%, x along a and y in the plane of a and b): C₁₁ = 271, C₁₂ = 79.1, C₁₃ = 51.6, C₂₂ = 335, C₂₃ = 66.8, C₃₃ = 240, C₄₄ = 83.9, C₅₅ = 84.6, C₆₆ = 102.", "A polycrystal, by Hill's mean: bulk modulus 136 GPa, shear modulus 96.4 GPa, Young's modulus 234 GPa, Poisson's ratio 0.21.", "A strain moves atoms by up to 0.09 Å, so a constant may depend on the strain's size.", "With 216 k-points on the coarse mesh in place of 100, the bulk and shear moduli are 136 and 95.8 GPa, and single strains' stiffnesses move by up to 8%.", "Held at PBE0's lattice and not its own, and with its atoms relaxed, r²SCAN gives a bulk modulus of 134 GPa and a shear modulus of 93.3 GPa."], "on_the_method": {"caveats": ["With 216 k-points on the coarse mesh in place of 100, the bulk and shear moduli are 136 and 95.8 GPa, and single strains' stiffnesses move by up to 8%."]}}, "run_times": {"this_calculation": ["r²SCAN relaxation in a fixed cell for the elastic constants, 7 runs (10 atoms, 15×15×15 k-mesh): from 2.3 min (5 steps) to 7.3 min (7 steps) on 16 vCPUs, summing to 34 min.", "PBE0 relaxation in a fixed cell for the elastic constants, 6 runs (10 atoms, 100 k-points): from 4.0 min (4 steps) to 11 min (8 steps) on 16 vCPUs, summing to 45 min.", "r²SCAN single point for the elastic constants, 12 runs (10 atoms): from 15 s (100 k-points) to 29 s (216 k-points) on 4 vCPUs (Intel Xeon), summing to 4.5 min.", "r²SCAN single point for the elastic constants, 6 runs (10 atoms, 15×15×15 k-mesh): 34 to 50 s each on 16 vCPUs (AMD EPYC), summing to 4.3 min.", "PBE0 single point for the elastic constants, 6 runs (10 atoms, 216 k-points): 2.8 to 6.0 min each on 16 vCPUs, summing to 27 min.", "Together these used 30 vCPU-hours."]}}